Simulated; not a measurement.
{"formula": "RbSmP4O12", "space_group": "C2/c", "property": "electric field gradients and quadrupole couplings", "method": {"name": "r²SCAN", "program": "our DFT code", "known_error": "In our tests on 74 crystals, 83 quadrupole couplings of various elements lay typically 10% from the measured ones, and within 25% four times in five, though small ones can be far off."}, "notes": ["The gradients are for atoms at rest. Vzz is the tensor's principal value of largest size. A coupling is the size of eQVzz/h, for the isotope's tabulated quadrupole moment Q (Stone, IAEA, INDC(NDS)-0833, 2021). A site's number counts its element's sites in the structure's order.", "Any hyperfine field from the 4f moments of Sm is left out.", "The remaining notes are on the crystal's structure and ground state.", "Sm is calculated as trivalent, with its 4f electrons held in the core, so their moment and levels are left out. Its PAW file is pslibrary's, regenerated with an added f projector that was set by agreement with VASP.", "Sm's empty 4f level may really lie below the conduction band, and narrow the gap.", "The gap in r²SCAN is usually too narrow, unless a real 4f level lies inside it."], "values": {"sites": {"Rb": {"Vzz_1e21_V_per_m2": -2.97, "asymmetry": 0.7, "Vzz_axis": "along b", "isotope": "87Rb", "quadrupole_coupling_size_MHz": 9.58, "highest_NQR_line_MHz": 5.17}, "Sm": {"Vzz_1e21_V_per_m2": null}, "P1": {"Vzz_1e21_V_per_m2": -7.49, "asymmetry": 0.66}, "P2": {"Vzz_1e21_V_per_m2": -7.96, "asymmetry": 0.58}, "O1": {"Vzz_1e21_V_per_m2": 8.5, "asymmetry": 0.11, "isotope": "17O", "quadrupole_coupling_size_MHz": 5.26, "highest_NQR_line_MHz": 1.57}, "O2": {"Vzz_1e21_V_per_m2": 13.6, "asymmetry": 0.24, "isotope": "17O", "quadrupole_coupling_size_MHz": 8.39, "highest_NQR_line_MHz": 2.49}, "O3": {"Vzz_1e21_V_per_m2": 13.8, "asymmetry": 0.41, "isotope": "17O", "quadrupole_coupling_size_MHz": 8.55, "highest_NQR_line_MHz": 2.49}, "O4": {"Vzz_1e21_V_per_m2": 8.53, "asymmetry": 0.29, "isotope": "17O", "quadrupole_coupling_size_MHz": 5.28, "highest_NQR_line_MHz": 1.56}, "O5": {"Vzz_1e21_V_per_m2": 8.69, "asymmetry": 0.32, "isotope": "17O", "quadrupole_coupling_size_MHz": 5.38, "highest_NQR_line_MHz": 1.58}, "O6": {"Vzz_1e21_V_per_m2": 8.68, "asymmetry": 0.22, "isotope": "17O", "quadrupole_coupling_size_MHz": 5.37, "highest_NQR_line_MHz": 1.6}}}, "structure": {"cell": {"a": 7.867, "b": 12.746, "c": 10.599, "beta": 111.23}, "sites": [["Rb", "4e", 0, 0.1869, 0.25], ["Sm", "4e", 0, 0.8784, 0.25], ["P", "8f", 0.0391, 0.3337, 0.9909], ["P", "8f", 0.2181, 0.4766, 0.4407], ["O", "8f", 0.0608, 0.2517, 0.6087], ["O", "8f", 0.0668, 0.4322, 0.908], ["O", "8f", 0.1009, 0.3741, 0.4405], ["O", "8f", 0.1454, 0.0072, 0.4203], ["O", "8f", 0.2081, 0.3045, 0.1057], ["O", "8f", 0.2236, 0.0337, 0.6767]], "relaxed_in": "r²SCAN", "starting_structure": "a measured one from the Crystallography Open Database"}, "ground_state": {"method": "r²SCAN", "program": "our DFT code", "energy_above_hull_meV_per_atom": 0, "magnetic_order_without_4f_moments": "none"}, "notes_on_the_results": {"notes": ["In 10²¹ V/m², Vzz comes out as −3.23 (asymmetry 0.10) at Sm. That isn't given as a value, since the 4f electrons are frozen as a round shell, which leaves out their own gradient."]}, "run_times": {"this_property": ["Our DFT code, r²SCAN single point with electric field gradients (36 atoms, 100 k-points): 17 s on 16 vCPUs (AMD EPYC)."]}}